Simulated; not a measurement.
{"formula": "Zn(NO3)2", "space_group": "R-3", "property": "lattice thermal conductivity", "of": {"temperature_K": 300}, "method": {"name": "the phonons' Boltzmann equation with three-phonon, four-phonon and isotope scattering, and wave-like tunnelling between branches, on forces from r²SCAN", "program": "The DFT code, phono3py 4.13 and FourPhonon 1.3, with our own scripts for the force constants", "known_error": "In our tests near 300 K, some in PBEsol, crystals that were too anharmonic for this method or had imaginary modes came out at 0.3 to 4 times the measured value."}, "notes": ["The crystal is taken as perfectly ordered, and any mixing of its elements on one kind of site, as in a solid solution, would usually lower the conductivity, and greatly if their masses differ widely.", "An element's sites are numbered in the order in which the structure lists them.", "Wavevectors q are in the reciprocal axes of the conventional cell.", "The remaining notes are on the crystal's structure and ground state.", "The gap in r²SCAN is typically 20 to 30% too narrow, by our tests."], "caution": "Some of these results are doubtful; see the notes after them.", "values": {"conductivity_W_per_m_K": null}, "structure": {"cell": {"a": 10.478, "c": 12.803}, "sites": [["Zn", "3a", 0, 0, 0], ["Zn", "9e", 0.5, 0, 0], ["N", "6c", 0, 0, 0.335], ["N", "18f", 0.0447, 0.2748, 0.1171], ["O", "18f", 0.0085, 0.8854, 0.6649], ["O", "18f", 0.014, 0.6373, 0.6198], ["O", "18f", 0.0322, 0.6043, 0.1427], ["O", "18f", 0.0685, 0.1692, 0.1146]], "relaxed_in": "r²SCAN", "starting_structure": "a guess, made by putting other elements into another crystal's structure, and relaxing or resizing it with learned potentials"}, "ground_state": {"method": "r²SCAN", "program": "dft", "energy_above_hull_meV_per_atom": 0, "magnetic_order": "none"}, "notes_on_the_results": {"notes": ["The conductivity isn't settled, since the calculation gives its phonons a mean width of 8.1% of their frequencies, which is too wide for the method, whose limit is 8%. That width may be the method's error, since the crystal has stiff bonds, with phonons up to 1482 cm⁻¹, and where such bonds swing, as in a molecular ion, this method can overstate four-phonon scattering. Without four-phonon scattering, whose calculated rates are unsure once they are so high, the mean width would be 4.0%. The fitted force constants give no imaginary phonon.", "The solution itself came to 1.18 W/(m K), as a mean over directions. That and the figures below may be far off, and count as no values. In our tests, crystals that were too anharmonic mostly came out at 0.4 to 0.9 times their measured conductivities, but CuI at 4 times. The force constants were fitted to the forces in 48 randomly displaced supercells, with Born charges found by perturbation theory with r²SCAN.", "By direction, the solution came to 1.15 W/(m K) in the plane of a and b, and 1.23 along c.", "The heat capacity is 2.27 MJ/(m³ K). In displacements as large as classical thermal motion's, the cubic forces are 13% of the harmonic ones. The strongest bonds set that figure, which says little of a loosely held atom. Over all the modes, most of which carry little heat, the phonons' widths are on average 8.1% of their frequencies, and would be 4.0% without four-phonon scattering. Four-phonon collisions make 43% of the scattering of those that carry the heat.", "Half of the heat is carried by phonons below 44 cm⁻¹, and nine tenths below 114, in a spectrum that reaches 1482 and whose widest gap runs from 317 to 740. Half is carried by free paths of over 9.6 nm, in modes that hold 0.56% of the heat capacity. Half is carried by phonons that are faster than 2.3 km/s, and half by those that live longer than 2.9 ps. These medians follow whichever modes still carry the heat, so more scattering can raise them.", "By frequency, in steps of 20 cm⁻¹ from zero, the shares of the heat are 16, 29, 27, 8, 7, 3, 2, 1, 1 and 1%, with 4% above 200. By branch, counted from the lowest at each wavevector, the first 6 carry 26, 24, 25, 3, 2 and 2%, and the other 102 together 17%.", "These are the 8 modes with the largest shares of the heat on this mesh of 225 wavevectors, each with its number of equivalent wavevectors, its frequency, speed and lifetime, and their joint share: branch 3 at q = (1/5, 0, 0), ×6, 34 cm⁻¹, 4.6 km/s, 6.4 ps, 9.3%; branch 2 at q = (1/5, 0, 0), ×6, 18 cm⁻¹, 2.5 km/s, 13 ps, 5.8%; branch 1 at q = (1/5, 0, 0), ×6, 15 cm⁻¹, 2.2 km/s, 17 ps, 5.5%; branch 3 at q = (1/5, 0, 1/3), ×6, 53 cm⁻¹, 4.6 km/s, 2.9 ps, 4.2%; branch 3 at q = (0, 1/5, 1/3), ×6, 54 cm⁻¹, 4.4 km/s, 2.9 ps, 3.9%; branch 1 at q = (1/5, 0, 1/3), ×6, 28 cm⁻¹, 2.8 km/s, 5.5 ps, 3.1%; branch 2 at q = (1/5, 0, 1/3), ×6, 29 cm⁻¹, 2.9 km/s, 5.1 ps, 2.9%; branch 3 at q = (0, 0, 1/3), ×2, 47 cm⁻¹, 5.2 km/s, 2.8 ps, 2.4%. The modes nearest Γ also stand for the longer waves that the mesh misses, so their shares, and those of the lowest frequencies, depend on the mesh. The four-phonon rates are sampled at random, so the lifetime and share of a mode that is scattered mostly that way can be far off.", "It would be 46% higher without four-phonon scattering, the same with one isotope of each element, and the same by relaxation times. Tunnelling between modes gives 46% of it, or 0.54 W/(m K), which is left out of the shares of the heat above. Our own correction for the longest sound waves, which phono3py's mesh samples poorly, gives 10% of the conductivity. In grains of 100 nm, whose walls scatter every phonon, it is 1.10 W/(m K), or 93% as much. That includes 0.54 W/(m K) of tunnelling, which was calculated again with the walls' scattering added to the modes' widths. Of the heat in those grains, tunnelling aside, half is carried below 47 cm⁻¹ and nine tenths below 123, and the lowest three branches carry 73%. With tunnelling, the conductivity within such a grain is 1.06 W/(m K) along a, 1.06 along b and 1.16 along c. Tunnelling isn't calculated again for the mean values without four-phonon scattering and with one isotope of each element, but is held at 0.54 W/(m K).", "By the fitted force constants, the lowest optical mode at Γ is 74 cm⁻¹, with 62% of its kinetic energy on Zn (47% on Zn2 and 14% on Zn1) and 32% on O (11% on O1); and the lowest mode of the waves that double the cell, at q = (1/2, 0, 1/2), is 51 cm⁻¹, moving the atoms mostly perpendicular to c, with 48% of its kinetic energy on O (18% on O4 and 11% on O2), 41% on Zn (22% on Zn2 and 19% on Zn1) and 11% on N (11% on N2). A mode can be low because its atoms are heavy, so these shares needn't show which atom is held most loosely.", "At 300 K its phonons are strongly damped. Heat then also shifts their frequencies, which is left out, and can change the value by a third or more. The widths and the four-phonon share may be too high, and the conductivity too low, since the crystal has stiff bonds, with phonons up to 1482 cm⁻¹, and where such bonds swing, as in a molecular ion, this method can overstate four-phonon scattering.", "A separate calculation of its harmonic spectrum, by frozen waves, found no imaginary mode at its own wavevectors."]}, "run_times": {"this_property": ["Drawing of randomly displaced supercells: 5 s on 4 vCPUs (AMD EPYC).", "r²SCAN single point, 52 runs: from 5 s (108 atoms, 4 k-points) to 25 s (180 atoms, 4 k-points) on 16 vCPUs (AMD EPYC), summing to 12 min.", "r²SCAN DFPT permittivity and Born charges with their ground state (36 atoms, 3×3×3 k-mesh, further k-points of its own for the field's response): 13 s on 16 vCPUs (AMD EPYC).", "phono3py and FourPhonon, phonon Boltzmann transport with three-phonon scattering and randomly sampled four-phonon processes, after a fit of force constants to given forces (36 atoms, 225 three-phonon q-points): 8.1 min on 16 vCPUs (AMD EPYC).", "Together these used 5.5 vCPU-hours."]}}